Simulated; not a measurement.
{"formula": "Sr0.886Ba0.114O2", "space_group": "I4/mmm", "property": "random alloy", "of": {"alloy": "Sr1-xBaxO2", "x": 0.114}, "method": {"name": "r²SCAN on a special quasirandom cell of 105 atoms, at 0 K and without the entropy of mixing; the gap is HSE06's without spin–orbit coupling, self-consistent on one k-point, plus what a dense mesh adds in the end members, and with degenerate band edges averaged", "program": "The DFT code, and icet 4.0 for the arrangement", "known_error": "We have no test on such alloys, and in our tests on seven alloys with a gap and no moments, whose interaction parameters were between 0 and 0.25 eV, those lay 0.03 eV from measured or fitted values on average, usually above."}, "notes": ["In our tests two codes' mixing energies differed by up to 1.3 meV per atom, which here would be 0.04 eV in the interaction parameter.", "The cell holds only 4 Ba atoms, so it is a rough stand-in for a random alloy.", "The distances are means over each shared site's 10 nearest atoms in the structure that is given, and leave out any bond that the cell has formed since.", "The formation energy is relative to fcc Sr (ferromagnetic in r²SCAN, unlike the real metal; the moments lower that metal by about 8 meV per Sr atom), bcc Ba and O₂ molecules."], "caution": "Some of these results are doubtful; see the notes after them.", "values": {"band_gap_eV": null, "end_members_gaps_in_this_structure_eV": {"SrO2": 4.68, "BaO2": 3.82}, "mixing_energy_meV_per_atom": 1.2, "interaction_parameter_eV_per_shared_site": 0.035, "formation_energy_eV_per_atom": -2.087, "density_g_per_cm3": 4.71, "volume_Å3_per_atom": 14.71, "volume_above_vegards_law_percent": 3.5, "mean_lengths_of_the_given_structures_bonds_Å": {"Sr–O": 2.68, "Ba–O": 2.76}}, "structure": {"cell": {"a": 3.695, "c": 6.468}, "sites": [[{"Sr": 0.886, "Ba": 0.114}, "2a", 0, 0, 0], ["O", "4e", 0, 0, 0.3945]], "relaxed_in": "r²SCAN", "starting_structure": "one between the relaxed SrO2 and BaO2, both begun in the structure of SrO2, which is a measured one from the Crystallography Open Database"}, "ground_state": {"method": "r²SCAN", "program": "dft", "energy_above_hull_meV_per_atom": 10}, "notes_on_the_results": {"notes": ["The cell didn't keep the structure that is given, since the atoms of one kind of site moved 0.15 Å together, so its values are those of a distorted form.", "Its gap in HSE06 has no value. Taken as they stand, this cell's levels give 5.53 eV, but that is 0.9 eV above the line between the end members' gaps, which may come from a distortion that they weren't free to make, or from so small a cell's lack of the clusters that would narrow it.", "Among measured and predicted phases the hull is of SrO2 (C2/c) and BaO2 (I4/mmm), and lies 9 meV per atom below the end members in this structure, from which the mixing energy is taken.", "The structure is the supercell's average, in SrO2's symmetry, and the atoms lie up to 0.44 Å from its sites. A learned potential took the relaxation's first steps, and DFT finished it.", "The SrO₂ on the hull lies 9 meV per atom below a measured form, which is in space group I4/mmm (COD 1010114)."]}, "run_times": {"this_property": ["r²SCAN single point, 2 runs (3 atoms): 4 s (200 k-points, spin-polarised) and 4 s (864 k-points) on 4 vCPUs (Intel Xeon 6975P-C).", "r²SCAN relaxation (3 atoms, 200 k-points, 6 steps): 3 s on 4 vCPUs (AMD EPYC 9R45).", "r²SCAN single point with band energies, 2 runs (3 atoms, 200 k-points): 4 s (bands at 10 k-points) and 5 s (bands at 114 k-points) on 4 vCPUs (AMD EPYC).", "The learned potential PET-MAD, first guess at the structure, which DFT may not use (3 atoms): 11 s on 4 vCPUs (AMD EPYC).", "r²SCAN single point, 4 runs (3 atoms): from 5 s to 7 s (both of those: 280 k-points) on 4 vCPUs (AMD EPYC), summing to 24 s.", "r²SCAN relaxation (3 atoms, 200 k-points, 5 steps): 7 s on 4 vCPUs (AMD EPYC).", "r²SCAN relaxation (105 atoms, 2×2×2 k-mesh, 8 steps): 1.9 min on 16 vCPUs (AMD EPYC).", "r²SCAN single point with band energies, 4 runs (3 atoms): from 4 s (35 k-points, bands at 3 k-points) to 6 s (200 k-points, bands at 105 k-points) on 4 vCPUs (AMD EPYC), summing to 20 s.", "r²SCAN single point with band energies (105 atoms, 1 k-point, bands at 1 k-point): 12 s on 16 vCPUs (AMD EPYC).", "The learned potential PET-MAD, relaxations of the shaken end members, with the choice of their supercell (105 atoms): 67 s on 4 vCPUs (AMD EPYC).", "HSE06 single point with band energies, 4 runs (3 atoms, bands at 3 k-points): from 5 s (128 k-points) to 6 s (35 k-points) on 16 vCPUs (AMD EPYC), summing to 21 s.", "icet and the learned potential PET-MAD, search for a special quasirandom structure, and its relaxation to start DFT from (105 atoms): 1.7 min on 4 vCPUs (AMD EPYC).", "r²SCAN+SOC single point with band energies, 2 runs (3 atoms, 35 k-points, bands at 3 k-points): 5 to 7 s each on 4 vCPUs (AMD EPYC).", "HSE06 single point with unfolded bands (105 atoms, 1 k-point, bands at 1 k-point): 7.8 min on 16 vCPUs (AMD EPYC).", "Together these used 3.0 vCPU-hours.", "Its runs, timed or not, include those on its pure end members."]}}